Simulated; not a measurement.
{"formula": "Gd6OsO12", "space_group": "R-3", "property": "electric field gradients and quadrupole couplings", "method": {"name": "r²SCAN", "program": "dft", "known_error": "These runs use the DFT code's usual PAW data, as the ground state did."}, "notes": ["The gradients are for atoms at rest. Vzz is the tensor's principal value of largest size. A coupling is the size of eQVzz/h, for the isotope's tabulated quadrupole moment Q (Stone, IAEA, INDC(NDS)-0833, 2021). A site's number counts its element's sites in the structure's order.", "Spin–orbit coupling is left out, which can move the gradients at and beside Gd and Os. In our tests it moved some heavy elements' by next to nothing, and Bi's in Bi₂Se₃ by over half.", "The gradient at Gd is less sure than the known error says: in our tests on three metals, Gd's was 0.4 to 1.6 times the measured one.", "We haven't compared a gradient at Os with measurement, so the known error doesn't cover it.", "The gradient at Os depends on how its open d shell is filled, which spin–orbit coupling, left out here, can change. In our tests on four salts of Fe with nearly degenerate d orbitals, the splittings were mostly 1.6 to 3 times too large.", "The remaining notes are on the crystal's structure and ground state.", "The magnetic orders were compared without spin–orbit coupling, which is strong on Os, and can change which is lowest.", "r²SCAN can choose the wrong magnetic order, or give one to a crystal that really has none."], "caution": "Some of these results are doubtful; see the notes after them.", "values": {"sites": {"Gd": {"Vzz_1e21_V_per_m2": -26.4, "asymmetry": 0.52, "isotope": "155Gd", "quadrupole_coupling_size_MHz": 811, "highest_NQR_line_MHz": 424}, "Os": {"Vzz_1e21_V_per_m2": -16.8, "asymmetry": 0.9, "Vzz_axis": "at 84° to its shortest bond (to O)", "isotope": "189Os", "quadrupole_coupling_size_MHz": 348, "highest_NQR_line_MHz": 196}, "O1": {"Vzz_1e21_V_per_m2": 2.34, "asymmetry": 0.79, "isotope": "17O", "quadrupole_coupling_size_MHz": 1.45, "highest_NQR_line_MHz": 0.396}, "O2": {"Vzz_1e21_V_per_m2": 6.47, "asymmetry": 0.11, "isotope": "17O", "quadrupole_coupling_size_MHz": 4.01, "highest_NQR_line_MHz": 1.2}}}, "structure": {"cell": {"a": 9.894, "c": 9.461}, "sites": [["Gd", "18f", 0.0445, 0.2556, 0.6452], ["Os", "3a", 0, 0, 0], ["O", "18f", 0.0343, 0.2246, 0.4017], ["O", "18f", 0.0405, 0.1826, 0.8906]], "relaxed_in": "r²SCAN", "starting_structure": "a guess, made by putting other elements into another crystal's structure, and relaxing or resizing it with learned potentials"}, "ground_state": {"method": "r²SCAN", "program": "dft", "energy_above_hull_meV_per_atom": 0, "magnetic_order": "ferrimagnetic", "kind_of_order_is_decided_in_this_method": false}, "notes_on_the_results": {"notes": ["By Löwdin's projections in the DFT code, Os's d orbitals hold 5.54 electrons, and dxy + dx²−y² − (dxz + dyz)/2 − dz² is −0.41, with z along the axis of Vzz. These counts move charge from anions to cations, so they compare only between sites with like neighbours, and to about 0.03 electron. A positive imbalance makes Vzz more positive, but uneven p orbitals, which aren't counted, often outweigh it.", "The gradients are those of the magnetic state, whose order, uneven filling of the orbitals or slight distortion can give a site a gradient or an asymmetry that the structure's symmetry forbids. Where it makes a site's atoms differ, the largest is given. Vzz runs from −26.4 to −23.4 at Gd, from +2.21 to +2.34 at O1 and from −4.45 to +6.47 at O2. An NQR line leaves out the hyperfine field of that order, which would split it.", "Where the asymmetry is near 1, Vzz's sign and axis say little.", "The remaining notes are on the crystal's structure and ground state.", "The magnetic order is undecided, since the lowest states are too close to rank with confidence.", "The gap depends on the order: in r²SCAN and on the same k-points, another state, with opposed spins and no net moment, has a gap that is 0.10 eV wider.", "In its magnetic order, a distortion strains the crystal by up to 0.7% and shifts atoms by up to 0.04 Å, which is averaged out in the structure that is given.", "Without a U, the gap in r²SCAN of a compound with moments on an open d shell can be several times too narrow."]}, "run_times": {"this_property": ["r²SCAN single point with electric field gradients (19 atoms, 432 k-points, spin-polarised): 2.9 min on 16 vCPUs (Intel Xeon).", "r²SCAN single point (19 atoms, 432 k-points, spin-polarised): 8.7 min on 16 vCPUs (Intel Xeon).", "Together these used 3.1 vCPU-hours."]}}